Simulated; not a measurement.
{"formula": "C6H8Ag2N4O6S", "space_group": "P-1", "property": "band gap", "method": {"name": "HSE06, without phonons or spin–orbit coupling, but for the values that name the coupling", "program": "dft", "known_error": "In our tests on 80 compounds of Cu or Ag, HSE06 missed the measured gap by 0.35 eV on average, and was usually too narrow."}, "notes": ["HSE06's band edges were sought on its k-mesh, at points where the ground state's bands lie at or near their edges, and where its own levels pointed to a narrower gap. So a place that symmetry doesn't fix is usually taken from those bands, and is only rough.", "Coordinates of k are in the reciprocal axes of the conventional cell."], "structure": {"cell": {"a": 8.092, "b": 8.686, "c": 8.888, "alpha": 87.03, "beta": 74.15, "gamma": 66.77}, "sites": [["Ag", "2i", 0.0693, 0.205, 0.4467], ["Ag", "2i", 0.2628, 0.4594, 0.3817], ["C", "2i", 0.1247, 0.1968, 0.792], ["C", "2i", 0.1408, 0.1877, 0.0696], ["C", "2i", 0.1647, 0.2518, 0.9192], ["C", "2i", 0.2239, 0.3837, 0.8973], ["C", "2i", 0.2399, 0.4529, 0.7496], ["C", "2i", 0.2583, 0.4423, 0.026], ["O", "2i", 0.1174, 0.9404, 0.3293], ["O", "2i", 0.235, 0.8119, 0.9276], ["O", "2i", 0.2798, 0.7041, 0.4673], ["O", "2i", 0.3804, 0.699, 0.1833], ["O", "2i", 0.4315, 0.8855, 0.3454], ["O", "2i", 0.4783, 0.8416, 0.6512], ["N", "2i", 0.1375, 0.2697, 0.6588], ["N", "2i", 0.1682, 0.252, 0.1862], ["N", "2i", 0.1953, 0.3991, 0.6377], ["N", "2i", 0.2279, 0.3809, 0.1636], ["H", "2i", 0.0758, 0.0963, 0.8], ["H", "2i", 0.0954, 0.0853, 0.0952], ["H", "2i", 0.298, 0.7873, 0.0105], ["H", "2i", 0.2858, 0.5555, 0.7234], ["H", "2i", 0.306, 0.5436, 1.0168], ["H", "2i", 0.3248, 0.8207, 0.8319], ["H", "2i", 0.4473, 0.8532, 0.5511], ["H", "2i", 0.4764, 0.0704, 0.3426], ["S", "2i", 0.3021, 0.8086, 0.3293]], "relaxed_in": "r²SCAN+rVV10", "starting_structure": "a measured one from the Crystallography Open Database"}, "values": {"band_gap_eV": 2.63, "gap_type": "indirect", "valence_top_at": "zone-boundary point k = (0.5, 0.5, 0.5)", "conduction_bottom_at": "zone-boundary point k = (0.5, 0, 0)", "least_direct_gap_eV": 2.74, "least_direct_gap_at": "near k = (0.09, 0.38, 0.06)", "band_gap_with_spin_orbit_eV": 2.6}, "ground_state": {"method": "r²SCAN+rVV10", "program": "dft", "energy_above_hull_meV_per_atom": 294, "band_gap_eV": 1.45, "magnetic_order": "none"}, "notes_on_the_results": {"notes": ["The gap with spin–orbit coupling is HSE06's, less the 0.03 eV that the coupling takes from the gap in r²SCAN on this structure.", "The remaining notes are on the crystal's structure and ground state.", "Its volume ends 6% smaller than in the measured structure from which it began. The calculation leaves out thermal and zero-point expansion."]}, "run_times": {"this_property": ["HSE06 single point with band energies (54 atoms, 3×3×3 k-mesh, bands at 11 k-points): 56 s on 32 vCPUs (Intel Xeon).", "r²SCAN single point, 2 runs (54 atoms): 11 s (3×3×3 k-mesh) and 21 s (80 k-points) on 16 vCPUs (AMD EPYC).", "r²SCAN single point with band energies, 3 runs (54 atoms, 3×3×3 k-mesh): from 13 s (bands at 15 k-points) to 35 s (bands at 107 k-points) on 16 vCPUs (AMD EPYC), summing to 72 s.", "r²SCAN+SOC single point with band energies (54 atoms, 3×3×3 k-mesh, with a search for the band edges over many further k-points): 47 s on 16 vCPUs (AMD EPYC).", "Together these used 70 vCPU-minutes.", "Of these, the runs added for a study of the band edges with spin–orbit coupling (methods run: r²SCAN, r²SCAN+SOC) used 40 vCPU-minutes.", "A calculation may also rest on runs that weren't added for it."]}}